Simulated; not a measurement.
{"formula": "CaBiRuO6", "space_group": "P-31c", "property": "electronic permittivity and Born charges", "method": {"name": "HSE06 perturbation theory, with the ions held, on the structure from r²SCAN, in its magnetic order and averaged over that order's domains", "program": "dft", "known_error": "In our tests of HSE06 on 15 magnetic insulators, beside four in which it gave no value or didn't finish, the electronic permittivity was typically 6% from the measured one, and no crystal's mean error was much over 10%, except in two compounds of Eu, whose values were 20 and 51% too high, but no tested crystal had a moment on a 4d or 5d metal."}, "notes": ["The indices and the reflectance, at normal incidence, hold well below the gap and above the vibrations, and the polarisability is by Clausius and Mossotti's relation. A single permittivity is a mean over directions, and the single index and the reflectance follow from the mean electronic permittivity. The principal indices are listed lowest first, and the birefringence is their spread.", "Tensors have x along a and y in the plane of a and b, and a Born tensor is that of the atom at its site's listed position, with a row for each direction of the field.", "The structure's stability wasn't tested in HSE06.", "The values leave out spin–orbit coupling.", "The remaining notes are on the crystal's structure and ground state.", "The magnetic orders were compared without spin–orbit coupling, which is strong on Ru, and can change which is lowest.", "r²SCAN can choose the wrong magnetic order, or give one to a crystal that really has none."], "caution": "Some of these results are doubtful; see the notes after them.", "structure": {"cell": {"a": 5.375, "c": 9.853}, "sites": [["Ca", "2b", 0, 0, 0], ["Bi", "2c", "1/3", "2/3", 0.25], ["Ru", "2d", "2/3", "1/3", 0.25], ["O", "12i", 0.0256, 0.3763, 0.6392]], "relaxed_in": "r²SCAN", "starting_structure": "a calculated one from the Alexandria database"}, "values": {"electronic_permittivity": 5.79, "refractive_index": 2.41, "principal_refractive_indices": [1.878, 2.63, 2.63], "birefringence": 0.752, "reflectance_below_the_gap": 0.17, "electronic_polarisability_Å3_per_formula_unit": 18.1, "electronic_permittivity_tensor": [[6.92, 0, 0], [0, 6.92, 0], [0, 0, 3.53]], "born_charges_e": [{"site": "Ca", "mean": 2.81, "tensor": [[2.54, -0.23, 0], [0.23, 2.54, 0], [0, 0, 3.33]]}, {"site": "Bi", "mean": 4.9, "tensor": [[6.34, 0, 0], [0, 6.34, 0], [0, 0, 2.03]]}, {"site": "Ru", "mean": 5.74, "tensor": [[6.85, 0, 0], [0, 6.85, 0], [0, 0, 3.53]]}, {"site": "O", "mean": -2.24, "tensor": [[-2.58, -1.04, -0.49], [-1.15, -2.67, -0.74], [-0.12, -0.78, -1.48]]}]}, "ground_state": {"method": "r²SCAN", "program": "dft", "energy_above_hull_meV_per_atom": 30, "magnetic_order": "antiferromagnetic"}, "notes_on_the_results": {"notes": ["Where the gap without exact exchange is narrow or closed, as it is here, HSE06's electronic permittivity can be far off. In our test on PbS, as HSE06 relaxed it, it was 24% too low.", "The remaining notes are on the crystal's structure and ground state.", "A non-collinear magnetic order, of which none was calculated, is likely to be lower.", "Without a U, the gap in r²SCAN of a compound with moments on an open d shell can be several times too narrow."]}, "run_times": {"this_property": ["HSE06 single point (36 atoms, 16 k-points, spin-polarised): 69 s on 16 vCPUs (AMD EPYC).", "HSE06 DFPT permittivity and Born charges with their ground state (36 atoms, 16 k-points, further k-points of its own for the field's response, spin-polarised): 12 min on 32 vCPUs (AMD EPYC).", "Together these used 6.7 vCPU-hours."]}}